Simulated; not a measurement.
{"formula": "C6H7Br2N", "space_group": "P2_1/c", "property": "refractive index and optical absorption", "method": {"name": "r²SCAN+rVV10 by independent particles, moved to HSE06's gap, without excitons, local fields, phonons or spin–orbit coupling", "program": "dft", "known_error": "In our tests on three crystals of molecules or rare-gas atoms the refractive index was 6 to 9% too high, partly because their relaxed cells are denser than the measured ones."}, "notes": ["Local fields, which are strong in a molecule or a molecular ion, would lower the index most along its bonds, and can halve the birefringence.", "The onsets rest on HSE06's gap, which is too narrow in such crystals, and leave out excitons, which lower a real edge and so take back much of that error, or reverse it. In our two tests, that gap lay 0.3 and 0.4 eV above the measured edge of absorption.", "Coordinates of k are in the reciprocal axes of the conventional cell.", "The remaining notes are on the crystal's structure and ground state.", "In a crystal of molecules, the gap in r²SCAN+rVV10 was typically 35 to 45% narrower than by G₀W₀ in our tests."], "caution": "Some of these results are doubtful; see the notes after them.", "values": {"refractive_index_at_long_wavelengths": 1.84, "electronic_permittivity": 3.37, "refractive_index_at_589_nm": 1.9, "refractive_index_at_589_nm_by_polarisation": {"at 3° from c": 1.79, "along b": 1.93, "nearly perpendicular to the bc plane": 1.98}, "birefringence_at_long_wavelengths": 0.161, "birefringence_at_589_nm": 0.188, "abbe_number": 16, "onset_of_direct_absorption_at_1_per_μm_eV": 3.67, "onset_above_band_gap_eV": 0.01, "onset_of_direct_absorption_at_10_per_μm_eV": 3.72, "direct_absorption_at_589_nm_per_μm": 0, "efficiency_of_an_ideal_solar_cell_0.5_μm_thick_by_direct_absorption_percent": 0.6}, "structure": {"cell": {"a": 7.825, "b": 13.206, "c": 7.578, "beta": 103.05}, "sites": [["C", "4e", 0.0112, 0.1372, 0.2764], ["C", "4e", 0.1176, 0.6908, 0.8159], ["C", "4e", 0.1306, 0.7035, 0.3249], ["C", "4e", 0.2519, 0.631, 0.9133], ["C", "4e", 0.28, 0.6616, 0.4339], ["C", "4e", 0.3977, 0.6767, 0.0206], ["H", "4e", 0.0006, 0.6561, 0.734], ["H", "4e", 0.0376, 0.5634, 0.1937], ["H", "4e", 0.0896, 0.1723, 0.3977], ["H", "4e", 0.246, 0.5492, 0.909], ["H", "4e", 0.3033, 0.5807, 0.4484], ["H", "4e", 0.5139, 0.6854, 0.6116], ["H", "4e", 0.5067, 0.6354, 0.102], ["N", "4e", 0.4066, 0.722, 0.527], ["Br", "4e", 0.1786, 0.1084, 0.1206], ["Br", "4e", 0.3221, 0.0788, 0.7177]], "relaxed_in": "r²SCAN+rVV10", "starting_structure": "a measured one from the Crystallography Open Database"}, "ground_state": {"method": "r²SCAN+rVV10", "program": "dft", "energy_above_hull_meV_per_atom": 179, "magnetic_order": "none"}, "notes_on_the_results": {"notes": ["Every transition is moved up by 0.82 eV, which makes the least direct gap 3.67 eV, as in HSE06. That is also its band gap.", "The transition across r²SCAN+rVV10's least direct gap, at a point near k = (0.03, 0.02, 0.2), is weak: its Kane energy 2|p|²/m is 0.27 eV, as a mean over polarisations. That is summed over the 2 transitions within about 0.03 eV of the lowest. The first transition at that point whose mean Kane energy is 1 eV or more lies 1.69 eV higher. But absorption is strong just above that gap, so the transition across the least direct gap doesn't describe the edge.", "The polarisations' onsets lie close together: their spread, from where one reaches 1 per μm to where all do, is 0.07 eV.", "Up to 11 eV, the mean ε₂, smoothed by 0.1 eV, has 9 peaks, of which the lowest in energy and the most prominent are 3.1 at 3.9 eV, 4.3 at 6.3 eV, 3.2 at 8.4 eV and 3.1 at 10.6 eV.", "Spin–orbit coupling, which is left out, narrows the band gap by 0.08 eV, and may move the onsets by as much."]}, "run_times": {"this_property": ["HSE06 single point with band energies (64 atoms, 12 k-points, bands at 8 k-points): 23 s on 32 vCPUs (AMD EPYC).", "r²SCAN+rVV10 single point with independent-particle optics (64 atoms, 36 k-points, 18-point k-mesh for the optics, 272 bands, k·p interpolation between the k-points): 87 s on 16 vCPUs (Intel Xeon).", "r²SCAN+rVV10 single point with independent-particle optics (64 atoms, 36 k-points, 1 k-point for the optics, 95 empty bands): 46 s on 16 vCPUs (Intel Xeon).", "Together these used 48 vCPU-minutes."]}}